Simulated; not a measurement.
{"formula": "C7H6N2O8", "space_group": "C2", "property": "band gap under pressure", "method": {"name": "r²SCAN+rVV10, from cells of slightly less and more volume with the shape and atoms relaxed, at 0 K", "program": "dft", "known_error": "In our tests of r²SCAN on nine mostly stiff crystals without moments, the gap's dE/d ln V was on average 1.0 eV from the measured one and its dE/dP 7 meV per GPa, though a soft crystal's error per GPa can be many times that."}, "notes": ["Its molecules, chains or layers are only weakly bound to one another, so the modulus, and any slope per GPa, is rough.", "The remaining notes are on the crystal's structure and ground state.", "In a crystal of molecules, the gap in r²SCAN+rVV10 was typically 35 to 45% narrower than by G₀W₀ in our tests."], "values": {"gap_slope_with_pressure_meV_per_GPa": -128, "gap_slope_with_log_volume_eV": 2.28, "least_direct_gap_slope_with_log_volume_eV": 1.8, "hydrostatic_bulk_modulus_GPa": 17.8}, "structure": {"cell": {"a": 15.875, "b": 5.727, "c": 12.238, "beta": 128.65}, "sites": [["C", "4c", 0.0234, 0, 0.2459], ["C", "4c", 0.0372, 0.8676, 0.3507], ["C", "4c", 0.0712, 0.9385, 0.1862], ["C", "4c", 0.0976, 0.6652, 0.393], ["C", "4c", 0.1299, 0.7349, 0.2265], ["C", "4c", 0.1449, 0.591, 0.332], ["C", "4c", 0.1738, 0.6572, 0.1561], ["H", "4c", 0.0017, 0.9209, 0.3985], ["H", "4c", 0.0622, 0.0493, 0.1081], ["H", "4c", 0.1706, 0.5455, 0.8522], ["H", "4c", 0.1798, 0.7323, 0.0039], ["H", "4c", 0.2277, 0.392, 0.3132], ["H", "4c", 0.2338, 0.7821, 0.8854], ["O", "4c", 0.0474, 0.3281, 0.8917], ["O", "4c", 0.0886, 0.2588, 0.7561], ["O", "4c", 0.1177, 0.6473, 0.5956], ["O", "4c", 0.133, 0.3254, 0.5162], ["O", "4c", 0.1527, 0.7934, 0.0578], ["O", "4c", 0.2131, 0.6652, 0.9229], ["O", "4c", 0.2029, 0.4004, 0.3725], ["O", "4c", 0.2248, 0.4706, 0.1906], ["N", "4c", 0.0418, 0.2085, 0.804], ["N", "4c", 0.117, 0.5357, 0.5091]], "relaxed_in": "r²SCAN+rVV10", "starting_structure": "a measured one from the Crystallography Open Database"}, "ground_state": {"method": "r²SCAN+rVV10", "program": "dft", "energy_above_hull_meV_per_atom": 425, "band_gap_eV": 2.46, "magnetic_order": "none"}, "notes_on_the_results": {"notes": ["With 2% less and more volume (steps of 0.02 in ln V), and the shape and atoms relaxed, the pressure changes by +0.39 and −0.32 GPa, which is a bulk modulus of 17.8 GPa. Each 1% of volume changes a by 0.17%, b by 0.20% and c by 0.34%, and the angles too.", "The r²SCAN+rVV10 gap changes by −46 meV when squeezed and by +45 meV when stretched, so dE/d ln V is 2.28 eV and dE/dP is −127.6 meV per GPa.", "The least direct gap changes by −37 meV when squeezed and by +36 meV when stretched, so its dE/d ln V is 1.80 eV and its dE/dP is −101.1 meV per GPa.", "The remaining notes are on the crystal's structure and ground state.", "Its volume ends 9% smaller than in the measured structure from which it began. The calculation leaves out thermal and zero-point expansion."]}, "run_times": {"this_property": ["r²SCAN+rVV10 relaxation in a fixed cell, 7 runs (46 atoms, 108 k-points): from 39 s (1 step) to 2.3 min (8 steps) on 16 vCPUs (Intel Xeon), summing to 9.3 min.", "r²SCAN+rVV10 single point with band energies, 3 runs (46 atoms, 24 k-points, bands at 29 k-points): 14 to 26 s each on 16 vCPUs (Intel Xeon), summing to 54 s.", "Together these used 2.7 vCPU-hours."]}}